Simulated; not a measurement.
{"formula": "Pd12AlBi3", "space_group": "P4/mmm", "property": "electric field gradients and quadrupole couplings", "method": {"name": "r²SCAN", "program": "dft", "known_error": "In our tests on 74 crystals, 83 quadrupole couplings of various elements lay typically 10% from the measured ones, and within 25% four times in five, though small ones can be far off."}, "notes": ["Spin–orbit coupling is left out, which can move the gradients at and beside Bi. In our tests it moved some heavy elements' by next to nothing, and Bi's in Bi₂Se₃ by over half."], "caution": "Some of these results are doubtful; see the notes after them.", "structure": {"cell": {"a": 4.058, "c": 16.074}, "sites": [["Pd", "1a", 0, 0, 0], ["Pd", "1b", 0, 0, 0.5], ["Pd", "2g", 0, 0, 0.2449], ["Pd", "4i", 0, 0.5, 0.1123], ["Pd", "4i", 0, 0.5, 0.3714], ["Al", "1c", 0.5, 0.5, 0], ["Bi", "1d", 0.5, 0.5, 0.5], ["Bi", "2h", 0.5, 0.5, 0.2389]], "relaxed_in": "r²SCAN", "starting_structure": "a calculated one from the Alexandria database"}, "values": {"sites": null}, "ground_state": {"method": "r²SCAN", "program": "dft", "energy_above_hull_meV_per_atom": 16, "magnetic_order": "none"}, "notes_on_the_results": {"notes": ["The gradients are for atoms at rest. Vzz is the tensor's principal value of largest size, in 10²¹ V/m², and η its asymmetry. C_Q is the size of eQVzz/h, for ²⁰⁹Bi, which has spin 9/2 and Q = −422 mb (arXiv:2503.19488). A site's number counts its element's sites in the structure's order. None is given as a value, since a gradient at Bi didn't settle.", "The gradient at Bi1 didn't settle, since its Vzz of about +0.93 changes by 0.63 on a coarser mesh of k-points.", "At Bi2, Vzz = +8.53 along c and η = 0, so ²⁰⁹Bi has C_Q = 87.1 MHz and its highest NQR line at 14.5 MHz.", "By Löwdin's projections, Bi2's p orbital along the axis of Vzz holds 0.98 electrons, and the two across it 1.02 each on average. These counts move charge from anions to cations, so they compare only between sites with like neighbours, and to about 0.03 electron. In our tests an imbalance of under 0.2 electron followed the gradient poorly.", "Vzz at other sites: Pd1 −4.65, Pd2 −8.58, Pd3 −8.43, Pd4 −7.64, Pd5 −8.29, Al −0.19.", "At another element's site that isn't called unsure, a coarser mesh of k-points may change the gradient by up to a quarter, or by 0.04 × 10²¹ V/m² where it is small."]}, "run_times": {"this_property": ["r²SCAN single point with electric field gradients (16 atoms, 726 k-points, 800 eV cutoff): 42 s on 16 vCPUs (AMD EPYC).", "r²SCAN single point with electric field gradients (16 atoms, 324 k-points, 800 eV cutoff): 2.0 min on 4 vCPUs (Intel Xeon).", "r²SCAN single point (16 atoms, 768 k-points): 28 s on 16 vCPUs (AMD EPYC).", "Together these used 27 vCPU-minutes."]}}